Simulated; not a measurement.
{"step": "Zr(cyclo[CCHCHCHCH])(Cp)* → Zr(Cp)* + cyclo[CCHCHCHCH]*", "abbreviations": {"Cp": "cyclopentadienyl, C5H5"}, "face": "ZrSi₂(021)", "about": "Part of a network of reactions for the thermal atomic layer deposition of ZrSi2 on itself. The slab was cut from the crystal at rev-vdW-DF2's lattice (a = 3.698, b = 14.789, c = 3.674 Å), and is 8.9 Å thick, with its lowest 56% of atoms held and Si outermost. In rev-vdW-DF2 it had the lowest surface energy, by only 2.8%, of 36 endings of 9 low-index faces that aren't polar, each in its smallest cell, at chemical potentials midway between those of the film's equilibria with its two neighbouring solids. In rev-vdW-DF2's tests of this slab with Cl, CO and an adatom, a finer k-mesh than the energies' moved an energy of adsorption by up to 0.02 eV (1.3%), a wider cell (where the site was the same) by 0.03 eV (2.3%), and more held layers by 0.10 eV (7.1%), where the percentages are of those energies' mean size. By rev-vdW-DF2's static energies this ending would take up more Si even at the film's Si-poor limit, so a lone fragment here binds to a face that would probably be partly covered.", "method": "Plane-wave PAW DFT in our DFT code. rev-vdW-DF2 made the structures and vibrations, from starts that learned potentials proposed, and r²SCAN+rVV10, optB88-vdW and RPBE are single points on those structures. optB88-vdW is close kin to rev-vdW-DF2, so their agreement shows little, and RPBE has no dispersion, so it binds large fragments too weakly. A star marks what is adsorbed. Each fragment is alone in its cell on a clean face, where a film that grows is crowded and rough. Energies are electronic, with no zero-point energy unless they say so. The slab is Zr30Si60, with its lowest 50 atoms held, in a cell of 1.53 nm² by 27.5 Å, with a dipole correction. Its k-mesh is 2×2 shifted for structures and 2×2 shifted for energies, which are extrapolated from a Gaussian smearing of 0.2 eV. Each energy had a search for lower electronic states. rev-vdW-DF2's also tested for a magnet, and the other methods have spin only where it found one. Wavenumbers are with the slab held still, so by the reduced mass the stretch of a bond to one of its atoms is too low, by up to about half where that atom is much the lighter. Reactants and products are each at their lowest found, and apart, from runs that aren't among those timed here. Atoms count as bonded within 1.22 times the sum of their covalent radii plus 0.1 Å, and hollows of different stacking aren't told apart.", "search": "The learned potential PET-MAD began 32 scans, and refined the lowest, which it also tried at 24 other places. Another learned potential climbed from 32 copies of the lowest tops. DFT tried 3 of the lowest paths, and a lower one may exist. Moves between sites and conformers are taken to be faster than the step. One calculator jumped between all these structures, which is the likely cause of any warning on its trajectory's energy.", "known_errors": ["Against 15 barriers of small molecules on Ru, Rh, Ir and NiAl, derived from measurements (three are those of functionals that match molecular beams, one of them RPBE), the mean absolute error was 0.41 eV (46% of the mean size) in rev-vdW-DF2, 0.50 (55%) in r²SCAN+rVV10, 0.35 (39%) in optB88-vdW and 0.16 (18%) in RPBE. On average rev-vdW-DF2 put the 7 from the gas 0.56 eV (77%) too low, the 5 splittings on the surface 0.29 eV (31%) too low and the 3 recombinations 0.28 eV (22%) too high. In rev-vdW-DF2, 29 differences between them of over 0.2 eV (0.87 on average) were 58% off, and 86% had the right sign. So rev-vdW-DF2 missed our pass mark (0.2 eV and 25%, with differences under 50% off and 85% right in sign). RPBE met it. Trends between faces are barely tested. No measured case had a halogen, a precursor or a large ligand, or was on Mo or a silicide.", "In all 26 whole reactions that were checked against tabulated enthalpies (of metal halides, carbonyls and RuO₄), all four methods put the way from the gaseous precursor to the film too far uphill, by a mean 1.6 to 1.9 eV a molecule (47% to 57% of the mean size). Their spread doesn't show this error, and how it's shared among the steps is unknown.", "A random 162 steps were searched again on PET-MAD alone, about three times as hard and from another seed. In rev-vdW-DF2 its top was over 0.1 eV lower (about 14% of a typical barrier) in 24, and that much higher in 11. Only 10 of the lower ones were converged saddles that lead to the products, and those were at most 0.5 eV lower.", "As a test of the program alone, VASP made r²SCAN+rVV10 single points on the same structures for 1099 steps of smaller fragments without spin. Its barriers differed from our DFT code's by a mean 0.004 eV (0.6% of their mean size), and by at most 0.03."], "outcome": "The top is a saddle that was converged on DFT's forces, with a negative curvature along its mode. DFT relaxations from its two sides gave the structures before and after it. Those could stop at 0.05 eV/Å, so either may be a shelf and no true minimum.", "top_above_the_reactants_eV": {"rev-vdW-DF2": 1.82, "r²SCAN+rVV10": 1.96, "optB88-vdW": 1.82, "RPBE": 1.8, "range": "0.16 eV, 9% of their mean size (0.14 eV without RPBE)"}, "reaction_energy_eV": {"rev-vdW-DF2": 0.41, "r²SCAN+rVV10": 0.53, "optB88-vdW": 0.47, "RPBE": 0.42, "range": "0.12 eV, 26% of their mean size (0.12 eV without RPBE)", "signs": "agree"}, "rates": {"about": "By transition-state theory, at kT/h over the highest in free energy of the top and the two sides, with no tunnelling, diffusion or count of equivalent paths. Where two fragments meet, a constant is per site, and is to be multiplied by both coverages. The adsorbate's atoms vibrate harmonically on a rigid slab, with imaginary modes and those under 50 cm⁻¹ raised to that, which understates the entropy of what is loosely bound.", "°C": [200, 300, 400], "forward": {"rev-vdW-DF2_zero_point_change_to_the_top_eV": -0.05, "rev-vdW-DF2_prefactor_over_the_top_at_300_°C_per_s": "1.2e+13", "log10_rate_constant_per_s": {"rev-vdW-DF2": [-5.8, -2.5, -0.1], "r²SCAN+rVV10": [-7.3, -3.7, -1.1], "optB88-vdW": [-5.8, -2.5, -0.1], "RPBE": [-5.6, -2.3, 0.0], "range": [1.7, 1.4, 1.1], "range_without_RPBE": [1.5, 1.2, 1.0]}}, "backward": {"rev-vdW-DF2_zero_point_change_to_the_top_eV": -0.06, "rev-vdW-DF2_prefactor_over_the_top_at_300_°C_per_s": "1.2e+13", "log10_rate_constant_per_s": {"rev-vdW-DF2": [-1.3, 1.2, 3.0], "r²SCAN+rVV10": [-1.6, 1.0, 2.8], "optB88-vdW": [-0.7, 1.7, 3.5], "RPBE": [-1.1, 1.4, 3.2], "range": [0.9, 0.7, 0.7], "range_without_RPBE": [0.9, 0.7, 0.7]}}}, "in_rev-vdW-DF2": {"apart": {"Zr(cyclo[CCHCHCHCH])(Cp)*": "Zr to 2 Si and 1 Zr; C to 1 Si and 1 Zr", "Zr(Cp)*": "Zr to 4 Si and 2 Zr", "cyclo[CCHCHCHCH]*": "C to 1 Si and 1 Zr; C to 1 Zr (×4)"}, "along_the_path": {"before": {"eV_against_the_top_on_the_structures_mesh": -1.81, "parting_Zr1–C15_Å": 2.52, "bonded": "Zr to 2 Si and 1 Zr; C to 1 Si and 1 Zr"}, "top": {"eV_against_the_top_on_the_structures_mesh": 0.0, "parting_Zr1–C15_Å": 3.09, "bonded": "Zr to 2 Si and 1 Zr; C to 1 Si and 1 Zr; C to 1 Zr (×2)"}, "after": {"eV_against_the_top_on_the_structures_mesh": -0.16, "parting_Zr1–C15_Å": 4.13, "bonded": "Zr to 4 Si and 1 Zr; C to 1 Si and 1 Zr; C to 1 Zr (×2)"}}, "at_the_top": {"bonds_to_the_slab_Å": {"Zr1–Si(s)": [2.67, 2.68], "Zr1–Zr(s)": [3.02], "C12–Si(s)": [1.88], "C12–Zr(s)": [2.41], "C13–Zr(s)": [2.76], "C19–Zr(s)": [2.8]}, "own_bonds_Å": {"Zr1–C2": 2.52, "Zr1–C4": 2.52, "C2–C4": 1.42, "Zr1–C6": 2.53, "C4–C6": 1.42, "Zr1–C8": 2.53, "C6–C8": 1.42, "Zr1–C10": 2.5, "C2–C10": 1.42, "C8–C10": 1.42, "C12–C13": 1.43, "C13–C15": 1.44, "C15–C17": 1.4, "C12–C19": 1.43, "C17–C19": 1.43}, "bader_charge_e": -0.2, "bader_charges_e": {"Zr1": 1.52, "C2": -0.16, "C4": -0.15, "C6": -0.15, "C8": -0.16, "C10": -0.16, "C12": -0.85, "C13": -0.16, "C15": -0.12, "C17": -0.11, "C19": -0.15}, "work_function_eV": {"clean": 4.93, "with_it": 4.15}, "d_band_centre_of_the_bonded_atoms_when_clean_eV": 1.3, "largest_move_of_a_slab_atom_Å": 0.17, "wavenumbers_cm-1": "42i 27 43 81 86 112 121 130 132 224 248 275 284 309 318 573 589 595 613 712 737 765 775 796 799 810 826 828 842 848 875 878 998 1003 1010 1019 1043 1051 1052 1113 1117 1178 1249 1286 1310 1341 1346 1351 1415 1422 1424 3074 3082 3107 3121 3126 3126 3138 3142 3150", "structure_Å": "Zr1 0.00 0.00 1.53; C2 1.33 -0.14 3.66; H3 1.98 -1.00 3.83; C4 1.71 1.08 3.04; H5 2.69 1.32 2.63; C6 0.58 1.95 3.04; H7 0.56 2.96 2.62; C8 -0.50 1.27 3.65; H9 -1.50 1.67 3.82; C10 -0.04 -0.02 4.03; H11 -0.62 -0.78 4.55; C12 -3.03 -3.40 0.93; C13 -1.72 -3.64 1.44; H14 -1.15 -4.56 1.31; C15 -1.40 -2.61 2.39; H16 -0.53 -2.63 3.05; C17 -2.47 -1.70 2.41; H18 -2.59 -0.85 3.08; C19 -3.45 -2.14 1.47; H20 -4.44 -1.71 1.34; Zr(s) 0.37 0.40 -1.44; Si(s) 0.75 -2.11 0.06; Si(s) -2.18 0.49 0.06; Zr(s) -2.01 -2.25 -0.93; Si(s) -3.86 -4.33 -0.49"}}, "notes": ["Whatever has over nine atoms other than H is in a wider cell than the rest. Each energy is taken against its own cell's clean slab."], "run_times": ["a search for a fragment's poses with the learned potential PET-MAD (110 atoms): 1,240 s on 16 vCPUs (Intel Xeon).", "a search for a step's saddles with the learned potential PET-MAD (110 atoms): 2,248 s on 16 vCPUs (Intel Xeon).", "rev-vdW-DF2 search for a saddle and its ends in our DFT code, with the learned potential PET-MAD choosing the steps (110 atoms): 1,400 s on 16 vCPUs (Intel Xeon).", "rev-vdW-DF2 relaxation of a slab in our DFT code (90 atoms): 52 s on 16 vCPUs (AMD EPYC).", "rev-vdW-DF2 single point on a slab in our DFT code, with a search for lower electronic states, 3 runs (90 to 110 atoms): 38 to 512 s each on 16 vCPUs (AMD EPYC, Intel Xeon).", "r²SCAN+rVV10 single point on a slab in our DFT code, with a search for lower electronic states, 2 runs (90 to 110 atoms): 129 to 257 s each on 16 vCPUs (AMD EPYC, Intel Xeon).", "optB88-vdW single point on a slab in our DFT code, with a search for lower electronic states, 2 runs (90 to 110 atoms): 39 to 42 s each on 16 vCPUs (AMD EPYC, Intel Xeon).", "RPBE single point on a slab in our DFT code, with a search for lower electronic states, 2 runs (90 to 110 atoms): 39 s each on 16 vCPUs (AMD EPYC).", "searches for saddles and their ends with a learned potential, and not DFT (110 atoms): 33 s on one shared H100.", "rev-vdW-DF2 force constants of an adsorbate by finite differences in our DFT code, 4 runs (110 atoms): 457 to 2,005 s each on 16 vCPUs (AMD EPYC, Intel Xeon)."]}